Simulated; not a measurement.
{"defect": "a vacancy of O", "place": "1.6 Å from the electrode's outer plane at interface 2", "stack": "amorphous SiO₂ between Mo(110) electrodes with 1.8 more O per nm²", "series": ["A vacancy of O, in a stack of amorphous SiO₂ between Mo(110) electrodes with 1.8 more O per nm², by its depth", "A vacancy of O at the interface, for amorphous SiO₂ between electrodes, by the electrode"], "model": "The clean cell has 210 atoms and an area of 112 Å², with sides of 10.3 and 10.9 Å. It repeats the electrode and the oxide with no vacuum, so it's a shorted capacitor with two interfaces, whose outer planes of metal are 19.5 Å apart. The electrode is 5 atomic planes of bcc Mo(110). It has r²SCAN's lattice. The oxide has 2 O atoms beyond its formula for each interface. The learned potential PET-MAD melted the oxide and cooled it over 19 ps to its bulk's density, with springs that kept the electrode whole, the silica fully bonded and the layers from mixing. r²SCAN took the lowest of 2 such stacks, tried 14 local disturbances on it (none of the last round lowered it by over 0.06 eV), and relaxed its atoms and period. It is one model, and a real interface has many structures. A barrier comes from a straight line through the oxide's inner potentials, extended towards the metal, though in a glass they can bend. ", "method": "Plane-wave PAW DFT, with waves that fade out about a cutoff of 510 eV and end at 561, a shifted 2×2×1 k-mesh and 0.2 eV of Gaussian smearing, extrapolated to none. The meta-GGA r²SCAN relaxed all the atoms. The screened hybrid HSE06, the meta-GGA LAK and the GGA PBEsol are single points on its structures. Each functional's last run had a search for lower electronic states, and a free spin unless a note says otherwise. A hybrid gives the oxide the widest gap of these, and is the least suited to the metal. The learned potential PET-MAD relaxed 22 starts at this site. r²SCAN relaxed 3 of the resulting forms. Before r²SCAN's lowest form was chosen, another learned potential relaxed 64 distortions of the best so far, and r²SCAN relaxed 1 of the new forms that it gave. The lattice is the clean stack's. Every formation energy includes r²SCAN's step to a 4×4×1 mesh, which is +0.01 eV. The oxide's band edges are its bulk's in the same functional, lined up by the potential at its inner atoms. A glass's lie in the tails of its bands. The cell is neutral, so any charge on the defect comes from the electrodes, whose Fermi level sets it. Every value is for this cell's 8.9 × 10¹³ defects per cm², with no correction to a lone defect. Inside the oxide that density favours smaller charges, lowers a positive defect's levels and raises a negative one's. No value has vibrations or temperature.", "known_errors": "Against 10 measured barriers for electrons, in stacks with stoichiometric interfaces, HSE06 was 1.34 eV off on average (42% of their size), mostly too low. That failed our check, as it did no better between like cases than predicting no change. Against 8 measured barriers for electrons, in stacks with oxidised interfaces, HSE06 was 0.80 eV off on average (25% of their size), mostly too low. That failed our check, as it did no better between like cases than predicting no change. A defect's shift of the barrier had the measured sign in 9 of 9 cases in HSE06, as a median over sites, though 7 of those medians were under 0.1 eV. No formation energy or size of a shift was checked. Where this model's barriers differ from a real gate's, a defect inside the oxide can take another charge there, and its energy differs by about its charge times that. In r²SCAN, doubling the cell's area (at one k-point) lowered the formation energies of charged defects inside the oxide by 0.07 to 0.21 eV in HfO₂ (four cases, averaging 3.5% of their mean size) and by 0.4 to 0.5 eV in SiO₂ (three, 23%). It moved two in amorphous Al₂O₃ by −0.1 and +0.7 eV, the second of which had rebuilt the small cell's glass, and two at an interface by up to 0.06 eV. A harder search, from other random starts, agreed within 0.02 eV in 22 of 23 sampled cases, and lowered one O vacancy in a glass by 1.4 eV (23%). Both used only PET-MAD. Further starts from another learned potential lowered 5 of 50 cases by over 0.1 eV, by a median of 0.4 eV (19%) and up to 4.8, and the method says whether this case had those. No search annealed, so a lower form can still be missed, above all in a glass.", "notes": ["It's only metastable here: a relaxation in which the vacancy hopped or its surroundings rebonded gave a lower formation energy, of about 4.21 eV in r²SCAN.", "The barrier's shift is this form's, and not the defect's in general. In r²SCAN another form, in which no atom has left its site, is 0.47 eV higher, and at this cell's density shifts it by +0.20 eV instead of +0.09."], "conventions": "A formation energy exchanges atoms with O₂ molecules. Edges and peaks count from the Fermi level, and the near atoms' places from the defect, with z rising through the oxide from interface 1 to 2. The barrier runs from the Fermi level to the oxide's conduction edge. The bands' shift fades towards a far electrode because the two are shorted. The barrier's shift follows that of the bands back to the nearer interface, and a positive one raises the electrode's effective work function. A peak is one in the density of Kohn–Sham states on the oxide's atoms near the defect, between −5 and +2.8 eV, and isn't a charge transition level. An orbital of both spins that lay wholly on those atoms would count as two states. The energy of moving this site's O atom elsewhere is the vacancy's formation energy plus that of the O in its new place, in a separate cell with r²SCAN's structure, so the two don't interact. A negative scavenging energy means that the electrode's interior would take it.", "the_site_in_the_clean_stack_in_r²SCAN": [{"atom": "O115", "bonds_angstrom": ["Si 1.66", "Mo 2.22", "Mo 2.27", "Mo 2.38"], "bader_charge": -1.5}], "formation_energy_eV": {"HSE06": 4.24, "LAK": 4.81, "r²SCAN": 4.48, "PBEsol": 4.08}, "scavenging_energies_eV": {"between the electrode's inner atoms": {"HSE06": 3.62, "LAK": 3.79, "r²SCAN": 3.52, "PBEsol": 3.15}}, "electron_barrier_of_the_clean_interface_eV": {"HSE06": 2.9, "LAK": 2.32, "r²SCAN": 2.56, "PBEsol": 2.23}, "shift_of_that_barrier_eV": {"HSE06": 0.1, "LAK": 0.12, "r²SCAN": 0.09, "PBEsol": 0.06}, "agreement_of_the_functionals": {"formation_energy": "the same sign in all, with a spread of 0.73 eV, or 17% of its mean size", "shift_of_the_barrier": "the same sign in all, with a spread of 0.06 eV, or 65% of its mean size"}, "relaxed_structure": {"r²SCAN": {"bonds_angstrom": {"Si95": {"O128": 1.64, "O94": 1.64, "O164": 1.67, "Mo5": 2.79, "Mo1": 3.03}, "Mo4": {"Mo5": 2.56, "Mo1": 2.64, "Mo24": 2.7, "Mo19": 2.75, "Mo8": 2.76, "Mo11": 2.77, "Mo7": 3.08, "Mo20": 3.11, "Mo9": 3.18, "Mo23": 3.19}, "Mo5": {"O149": 2.14, "Mo4": 2.56, "Mo20": 2.68, "Mo2": 2.69, "Mo25": 2.77, "Si95": 2.79, "Mo9": 2.87, "Mo1": 3.01, "Mo24": 3.05, "Mo21": 3.17}, "Mo1": {"O124": 2.42, "Mo4": 2.64, "Mo20": 2.7, "Mo12": 2.7, "Mo2": 2.72, "Mo7": 2.74, "Mo17": 2.74, "Mo5": 3.01, "Si95": 3.03, "Mo18": 3.13, "Mo19": 3.13}}, "distances_across_the_vacancy_angstrom": {"Mo4–Mo1": {"now": 2.64, "clean": 2.74}, "Mo4–Mo5": {"now": 2.56, "clean": 2.77}, "Mo5–Mo1": {"now": 3.01, "clean": 3.11}, "Si95–Mo5": {"now": 2.79, "clean": 3.38}, "Si95–Mo1": {"now": 3.03, "clean": 3.65}, "Si95–Mo4": {"now": 3.11, "clean": 3.78}}, "new_bonds_between_host_atoms_angstrom": {"Mo1–Si95": 3.03, "Mo5–Si95": 2.79, "Mo6–O149": 2.09, "Mo16–O124": 2.24, "Si86–O149": 1.73}, "broken_bonds_angstrom": {"Mo9–O149": 3.22}, "largest_move_of_a_host_atom_angstrom": {"within 5 Å": 1.37, "beyond": 0.68}, "near_atoms_angstrom": {"Si95": [-0.33, 0.33, -0.93], "O128": [0.89, -0.48, -1.68], "Mo4": [1.06, -0.99, 1.52], "Mo5": [-1.42, -0.35, 1.54], "O164": [0.11, 1.85, -1.48], "O94": [-1.72, -0.16, -1.65], "Mo1": [0.84, 1.64, 1.53], "O149": [-3.05, -0.85, 0.25], "Mo2": [-1.79, 2.31, 1.58], "Si127": [1.41, -1.68, -2.58], "O90": [-1.72, -2.71, -1.15], "Si86": [-2.8, -1.46, -1.35], "Si170": [1.43, 2.78, -1.59], "O124": [1.66, 3.3, -0.03], "Mo9": [-1.21, -3.21, 1.43], "Mo20": [-0.32, 0.66, 3.76], "O202": [2.65, -2.26, -1.67], "Mo7": [3.48, 0.91, 1.62], "Mo24": [-0.09, -2.04, 3.72], "Mo8": [1.36, -3.74, 1.61], "Mo19": [2.29, -0.01, 3.77], "Mo11": [3.72, -1.72, 1.71], "Mo12": [0.57, 4.33, 1.57], "Mo25": [-2.74, -1.38, 3.75], "Mo21": [-2.96, 1.35, 3.72], "Mo17": [2.07, 2.72, 3.73], "Mo18": [-0.54, 3.36, 3.75], "Mo23": [2.54, -2.72, 3.76]}}}, "other_minima_without_the_electronic_search": {"r²SCAN": [{"eV_higher": 0.47}]}, "electrons": {"HSE06": {"oxide_edges_nearest_the_defect_in_the_clean_stack_eV": {"valence": -4.58, "conduction": 2.9}, "those_edges_as_the_layer_of_defects_shifts_them_eV": {"valence": -4.48, "conduction": 2.99}, "peaks_that_it_adds_in_that_gap": [{"eV": -4.3, "state": "filled", "states_on_the_near_atoms": 1.8, "mostly_on": ["O94", "O90", "O128"]}], "bader_electrons_gained_by_the_electrode": 0.46, "bader_charges": {"Si95": 2.26, "Mo4": 0.06, "Mo5": 0.26, "Mo1": 0.18}, "their_changes_from_the_clean_stack": {"Si95": -1.06, "Mo4": -0.17, "Mo5": -0.27, "Mo1": -0.25}, "spin_on_the_near_atoms_muB": 0.0, "shift_of_the_oxide's_bands_eV_by_distance_from_that_interface": {"5 Å": 0.1, "8 Å": 0.08, "10 Å": 0.04, "13 Å": 0.03, "16 Å": 0.02}}, "LAK": {"oxide_edges_nearest_the_defect_in_the_clean_stack_eV": {"valence": -3.9, "conduction": 2.32}, "those_edges_as_the_layer_of_defects_shifts_them_eV": {"valence": -3.79, "conduction": 2.43}, "peaks_that_it_adds_in_that_gap": [{"eV": -3.61, "state": "filled", "states_on_the_near_atoms": 1.7, "mostly_on": ["O94", "O90", "O128"]}], "bader_electrons_gained_by_the_electrode": 0.4, "bader_charges": {"Si95": 2.21, "Mo4": 0.06, "Mo5": 0.29, "Mo1": 0.18}, "their_changes_from_the_clean_stack": {"Si95": -1.16, "Mo4": -0.16, "Mo5": -0.23, "Mo1": -0.23}, "spin_on_the_near_atoms_muB": 0.0, "shift_of_the_oxide's_bands_eV_by_distance_from_that_interface": {"5 Å": 0.11, "8 Å": 0.09, "10 Å": 0.05, "13 Å": 0.04, "16 Å": 0.02}}, "r²SCAN": {"oxide_edges_nearest_the_defect_in_the_clean_stack_eV": {"valence": -3.8, "conduction": 2.56}, "those_edges_as_the_layer_of_defects_shifts_them_eV": {"valence": -3.71, "conduction": 2.65}, "peaks_that_it_adds_in_that_gap": [{"eV": -3.52, "state": "filled", "states_on_the_near_atoms": 1.7, "mostly_on": ["O94", "O90", "O128"]}], "bader_electrons_gained_by_the_electrode": 0.44, "bader_charges": {"Si95": 2.25, "Mo4": 0.06, "Mo5": 0.27, "Mo1": 0.18}, "their_changes_from_the_clean_stack": {"Si95": -1.09, "Mo4": -0.17, "Mo5": -0.26, "Mo1": -0.25}, "spin_on_the_near_atoms_muB": 0.0, "shift_of_the_oxide's_bands_eV_by_distance_from_that_interface": {"5 Å": 0.1, "8 Å": 0.07, "10 Å": 0.04, "13 Å": 0.03, "16 Å": 0.02}}, "PBEsol": {"oxide_edges_nearest_the_defect_in_the_clean_stack_eV": {"valence": -3.4, "conduction": 2.23}, "those_edges_as_the_layer_of_defects_shifts_them_eV": {"valence": -3.33, "conduction": 2.3}, "peaks_that_it_adds_in_that_gap": "none found", "bader_electrons_gained_by_the_electrode": 0.45, "bader_charges": {"Si95": 2.23, "Mo4": 0.06, "Mo5": 0.25, "Mo1": 0.17}, "their_changes_from_the_clean_stack": {"Si95": -1.02, "Mo4": -0.17, "Mo5": -0.26, "Mo1": -0.25}, "spin_on_the_near_atoms_muB": 0.0, "shift_of_the_oxide's_bands_eV_by_distance_from_that_interface": {"5 Å": 0.07, "8 Å": 0.05, "10 Å": 0.02, "13 Å": 0.02, "16 Å": 0.01}}}, "run_times": ["search of the defect's forms with the learned potential PET-MAD, 3 runs (209 to 211 atoms): 148 to 262 s each on 16 vCPUs (AMD EPYC, Intel Xeon).", "relaxation with r²SCAN, 23 runs (209 to 211 atoms): 91 to 499 s each on 16 vCPUs (AMD EPYC, Intel Xeon).", "single point with r²SCAN, 8 runs (209 to 211 atoms): 235 to 1,085 s each on 16 vCPUs (AMD EPYC, Intel Xeon).", "relaxations with a learned potential, and not DFT, 3 runs (209 to 211 atoms): 7 to 13 s each on one shared H100.", "single point with HSE06, 3 runs (209 to 211 atoms): 137 to 191 s each on one H200.", "single point with LAK, 4 runs (209 to 211 atoms): 1,240 to 2,367 s each on 16 vCPUs (AMD EPYC).", "single point with PBEsol, 4 runs (209 to 211 atoms): 340 to 756 s each on 16 vCPUs (AMD EPYC).", "survey of an interstitial's places with the learned potential PET-MAD, 2 runs (211 atoms): 78 to 100 s each on 16 vCPUs (Intel Xeon).", "single point with HSE06 (211 atoms): 387 s on one H100."]}